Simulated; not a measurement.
{"formula": "YSc2Mg", "space_group": "Immm", "property": "plasma frequency and Fermi velocity", "method": {"name": "r²SCAN", "program": "The DFT code and BoltzTraP2 26.3.1", "known_error": "In our tests on 28 metals, its plasma frequencies missed the measured ones by 13% in the median and were mostly too high, most of all in the magnets Fe and FeSn, at 1.7 and 2.6 times the measured."}, "notes": ["BoltzTraP2 interpolated the bands from 2112 irreducible k-points. The sums over the Fermi surface are at 300 K, without spin–orbit coupling, averaged over magnetic domains. The plasma frequency is Drude's, unscreened. All electrons are taken to have one mean free path λ, which isn't calculated. Correlations that make electrons heavier are left out.", "These are the figures of the magnetic order that is given, and can change much with that order."], "caution": "The crystal's structure or ground state is in some doubt; see the notes after the results.", "structure": {"cell": {"a": 3.649, "b": 5.297, "c": 10.891}, "sites": [["Y", "2a", 0, 0, 0], ["Sc", "4j", 0.5, 0, 0.2722], ["Mg", "2c", 0.5, 0.5, 0]], "relaxed_in": "r²SCAN", "starting_structure": "a calculated one from the Alexandria database"}, "values": {"plasma_frequency_eV": 2.12, "rms_fermi_velocity_1e5_m_per_s": 1.85, "resistivity_times_mean_free_path_1e-16_ohm_m2": 21.9, "lowest_plasma_frequency_eV": 2.04, "highest_plasma_frequency_eV": 2.26, "resistivity_times_mean_free_path_along_best_axis_1e-16_ohm_m2": 20.2, "resistivity_times_mean_free_path_along_worst_axis_1e-16_ohm_m2": 24.2}, "ground_state": {"method": "r²SCAN", "program": "dft", "energy_above_hull_meV_per_atom": 69, "magnetic_order": "antiferromagnetic"}, "notes_on_the_results": {"notes": ["The plasma frequency is 2.26 eV along a, 2.05 along c and 2.04 along b, with a root mean square of 2.12. On their own k-mesh, these sums have 1.32 states per eV and atom at the Fermi level.", "The resistivity times λ is 20.2 × 10⁻¹⁶ Ω m² along a, 21.5 along c and 24.2 along b, with a harmonic mean of 21.9.", "The remaining notes are on the crystal's structure and ground state.", "Only some starts reach its moments, and DFT often gives such a metal moments that the real one lacks, so this one's may not be real."]}, "run_times": {"this_property": ["r²SCAN single point with band energies, 8 runs (8 atoms, 972 k-points, spin-polarised): from 49 s to 3.0 min (both of those: bands at 320 k-points) on 16 vCPUs, summing to 13 min.", "BoltzTraP2, band interpolation and Boltzmann transport, 4 runs (8 atoms, 16 bands): from 5 s (109 irreducible k-points) to 21 s (2,112 irreducible k-points) on 4 vCPUs (Intel Xeon), summing to 38 s.", "Together these used 3.6 vCPU-hours."]}}